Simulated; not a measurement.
{"formula": "Mg2P2O7", "space_group": "P2_1/c", "property": "surface energy and band edges", "of": {"face": "(0 1 0)", "termination": "Mg, with Mg at 0.09 Å and 2 O at 0.28 Å beneath it as cut"}, "method": {"name": "r²SCAN on a slab, with HSE06 for the band edges that are marked so", "program": "dft", "known_error": "In our tests on ten faces, ionisation energies were on average 0.4 eV off in HSE06 and 0.8 in r²SCAN, and up to 1.1 and 1.7 too low (MgO), and seven faces' affinities 0.3 and 0.4 eV off on average, and up to 0.9 and 1.2; the surface energy is untested."}, "notes": ["The band edges are the crystal's own, and leave out the face's states in the gap.", "The cut breaks 13.9 Mg–O (1.96 to 2.14 Å) bonds per nm², for the two new faces together.", "The slab is bare and stoichiometric. A learned potential (PET-OMat) chose its cut and starting positions, from which r²SCAN relaxed it, with its middle held. A reconstruction may have been missed.", "The remaining notes are on the crystal's structure and ground state.", "The gap in r²SCAN is typically 20 to 30% too narrow, by our tests."], "caution": "Some of these results are doubtful; see the notes after them.", "values": {"surface_energy_J_per_m2": 1.11, "ionisation_energy_eV": 6.69, "electron_affinity_eV": 0.57, "ionisation_energy_hse06_eV": 7.56, "electron_affinity_hse06_eV": 0.28, "gap_at_face_eV": 5.19, "filled_surface_states_above_valence_top_eV": 0.22, "empty_surface_states_below_conduction_bottom_eV": 0.71, "tensile_surface_stress_averaged_over_directions_N_per_m": 1.0, "outer_atoms_move_out_from_slab_middle_A": {"Mg": -0.31}}, "structure": {"cell": {"a": 6.954, "b": 8.29, "c": 9.07, "beta": 113.76}, "sites": [["Mg", "4e", 0.1967, 0.06, 0.3235], ["Mg", "4e", 0.2677, 0.0703, 0.8904], ["P", "4e", 0.0304, 0.7258, 0.9665], ["P", "4e", 0.4422, 0.732, 0.2589], ["O", "4e", 0.019, 0.0902, 0.6563], ["O", "4e", 0.0526, 0.6114, 0.3959], ["O", "4e", 0.124, 0.236, 0.4529], ["O", "4e", 0.2501, 0.6702, 0.0992], ["O", "4e", 0.3782, 0.2412, 0.2965], ["O", "4e", 0.3848, 0.6103, 0.811], ["O", "4e", 0.4774, 0.5974, 0.3816]], "relaxed_in": "r²SCAN", "starting_structure": "a calculated one from the Materials Project", "slab": {"atoms": 132, "thickness_A": 24.9, "surface_cell": {"a": 6.95, "b": 8.93, "gamma": 111.7}}}, "ground_state": {"method": "r²SCAN", "program": "dft", "energy_above_hull_meV_per_atom": 0, "magnetic_order": "none"}, "notes_on_the_results": {"notes": ["Relaxing moves O atoms by up to 1.1 Å, so the values are of a face that has rearranged, and may no longer end as it was cut.", "The lowest of the face's empty states lies only 1.27 eV under the vacuum level, and so may reach well outside the face.", "The gap is wider than any in our tests, so the band edges may be off by more than in those."]}, "run_times": {"this_property": ["The learned potential PET-OMat, first guess at the structure, which DFT may not use (44 atoms): 11 s on 4 vCPUs (AMD EPYC).", "The learned potential PET-OMat, screening and relaxations of candidate slabs, 4 runs: from 3.6 min (at most 128 atoms, 1 face) to 29 min (at most 200 atoms, 10 faces) on 16 vCPUs (AMD EPYC), summing to 44 min.", "r²SCAN relaxation in a fixed cell, 5 runs (cell with vacuum): from 21 s (88 atoms, 6 k-points, 5 steps) to 72 s (176 atoms, 4 k-points, 7 steps) on 16 vCPUs (AMD EPYC), summing to 3.5 min.", "r²SCAN single point, 10 runs: from 6 s (44 atoms, 3×3×3 k-mesh) to 69 s (132 atoms, 9 k-points, cell with vacuum) on 16 vCPUs, summing to 3.6 min.", "r²SCAN single point with band energies, 2 runs (cell with vacuum): 1.9 min (176 atoms, 6 k-points, bands at 14 k-points) and 2.0 min (132 atoms, 9 k-points, bands at 20 k-points) on 16 vCPUs.", "r²SCAN single point with band energies, 2 runs (44 atoms, bands at 1 k-point): 25 s (12 k-points) and 32 s (20 k-points) on 4 vCPUs (Intel Xeon).", "HSE06 single point with band energies (44 atoms, 12 k-points, bands at 1 k-point): 19 s on 16 vCPUs (AMD EPYC).", "HSE06 single point, 2 runs (4 k-points, cell with vacuum): 48 s (88 atoms) and 3.0 min (132 atoms) on 16 vCPUs (AMD EPYC).", "Together these used 16 vCPU-hours.", "These runs were for 3 cuts of its faces together."]}}